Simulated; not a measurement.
{"formula": "Sr2CoWO6", "space_group": "P-1", "property": "orbital make-up of the electronic states", "method": {"name": "r²SCAN+U (U = 2.3 eV on Co and 3 eV on W), with Löwdin's projections of the states", "program": "our DFT code", "known_error": "In our tests on eleven compounds of Cr to Ni, VASP's U, which acts on other orbitals than our DFT code's, gave the d states 1 to 9 points more of the valence edge, in one made the lowest empty state another band's, and moved the d states' centre up by up to 0.4 eV and the anion's p down by up to 0.6 in the five where those were compared, while another choice of orbitals often changes a share by 10 to 60% of itself."}, "notes": ["Our DFT code projects the states on free atoms' orbitals, made orthogonal by Löwdin's method, and our own script averages over energy, so counts and shares are approximate.", "A shell's centre is the mean energy of the middle 80% of its filled states, over all its element's atoms, and its marks are the means around their 10% and 90% points. Its count includes its share of the bonds, so a formally empty shell has one too.", "What a shell has below the lowest energy that is counted, as in the 2s bands of N, O and F, is left out, so its count can be short.", "Energies are from the valence-band top, and states are counted down to −12 eV. A shell may have gaps between its marks, so its centre is a mean and needn't be a level. Weight in a distant band can pull a mark far out, and the centre too.", "The U lowers the filled states of the shell that it acts on and raises the empty ones, so these figures depend on its size.", "The shares of the highest filled and the lowest empty state are means over any states that are degenerate with them. Those within 0.3 eV can differ, since a flatter band nearby can outweigh that state.", "The rest of the states lies in shells that aren't named, such as most elements' outer s, or in no orbital, as between the atoms. Most metals' empty p shells aren't projected on, so their neighbours' counts and shares take in part of that weight.", "The empty d shell of Sr is projected on for the shares, and not for the counts.", "The d shell of Sr is wide enough to take in part of the neighbours' states, so its weight in the filled states can be too high.", "These states are calculated without spin–orbit coupling, which would split W 5d.", "The remaining notes are on the crystal's structure and ground state.", "The crystal's structure is within 0.1 Å of space group C2/m.", "In our tests on oxides, the gap in r²SCAN with a U missed measured ones by 0.5 eV on average, and was about as often too wide as too narrow.", "r²SCAN+U can choose the wrong magnetic order, or give one to a crystal that really has none.", "With a U, an order of the d orbitals can distort a crystal far more than it really does."], "caution": "The crystal's structure or ground state is in some doubt; see the notes after the results.", "structure": {"cell": {"a": 5.596, "b": 5.601, "c": 5.608, "alpha": 119.5, "beta": 90.39, "gamma": 119.94}, "sites": [["Sr", "2i", 0.2516, 0.4984, 0.7462], ["Co", "1a", 0, 0, 0], ["W", "1f", 0.5, 0, 0.5], ["O", "2i", 0.2246, 0.9923, 0.7034], ["O", "2i", 0.2664, 0.9486, 0.2037], ["O", "2i", 0.2894, 0.5213, 0.288]], "relaxed_in": "r²SCAN+U (U = 2.3 eV on Co and 3 eV on W)", "starting_structure": "a calculated one from the Materials Project"}, "values": {"filled_shells": {"Co 3d": {"electrons_per_atom": 7.2, "centre_eV": -2.53, "lower_mark_eV": -5.4, "upper_mark_eV": -0.2}, "W 5d": {"electrons_per_atom": 3.0, "centre_eV": -4.98, "lower_mark_eV": -6.0, "upper_mark_eV": -3.4}, "O 2p": {"electrons_per_atom": 5.1, "centre_eV": -2.99, "lower_mark_eV": -5.5, "upper_mark_eV": -1.1}}, "shares_within_0.3_eV_of_the_valence_band_top_percent": {"Co 3d": 67, "O 2p": 30, "W 5d": 1, "Sr 4d": 1, "the rest": 1}, "shares_within_0.3_eV_of_the_conduction_band_bottom_percent": {"W 5d": 43, "Co 3d": 33, "O 2p": 16, "Sr 4d": 5, "the rest": 4}, "shares_of_the_highest_filled_state_percent": {"Co 3d": 65, "O 2p": 33, "Sr 4d": 1, "the rest": 1}, "shares_of_the_lowest_empty_state_percent": {"W 5d": 39, "Co 3d": 37, "O 2p": 16, "Sr 4d": 4, "the rest": 4}}, "ground_state": {"method": "r²SCAN+U", "program": "our DFT code", "energy_above_hull_meV_per_atom": 0, "magnetic_order": "antiferromagnetic"}, "notes_on_the_results": {"notes": ["The remaining notes are on the crystal's structure and ground state.", "The crystal's relaxation began in space group I4/m with 10 atoms in the primitive cell, and didn't keep that symmetry.", "The electrons with a U may settle in several states, and this is the lowest that a search found in this cell."]}, "run_times": {"this_property": ["Our DFT code, r²SCAN+U single point with density of states, 2 runs (20 atoms, 108 k-points, 864-point k-mesh for the density of states, spin-polarised): 5.1 to 11 min each on 16 vCPUs (AMD EPYC).", "Of these, the runs added for the analysis of the shells used 2.8 vCPU-hours.", "Of these, the runs added for the analysis of the band edges used 82 vCPU-minutes."]}}